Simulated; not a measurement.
{"material": "amorphous Y₂Zn₂O₅ on GaN", "family": "amorphous insulators on GaN and silicon carbide", "design": {"channel": "GaN", "host": "Zn", "guest": "Y", "share": 0.5, "nitrogen": 0}, "what": "one cell of amorphous Y₂Zn₂O₅", "formula": "Y26Zn26O65", "method": "Quenched from the melt with the learned potential PET-MAD, which also gave the vibrations, and relaxed with its cell in r²SCAN (our DFT code). The gap with vibrations is from one snapshot, so its difference from the gap at rest is noisy. A gap is at Γ. It passes over one filled level for every 20 anions, and up to as many empty ones that are spread over fewer than ten atoms. The optical permittivity is from r²SCAN in VASP.", "check_against_measurements": {"summary": "Barriers for holes were compared with 18 photoemission values from three groups, mostly of simple oxides on GaN. A change of insulator within one group's values was 0.63 eV off, against 1.03 eV for predicting no change, but among the metal oxides alone it was hardly better than predicting no change. Barriers for electrons failed the same check (1.6 eV off, no better than no change), and oxynitrides, the interface's own dipole and the other properties are unchecked.", "properties": {"barrier for holes": {"bar": "missed, with an error in a change of 0.63 eV, where 0.5 was allowed and predicting no change gives 1.03", "least_change_taken_as_resolved": "0.65 eV"}}, "failed": {"barrier for electrons": "an error in a change of 1.63 eV, against a bar of 0.50 and 1.60 for predicting no change"}}, "known_limit": "Against 12 measured cases on GaN and SiC, ten of this method's conduction edges were within about 0.8 eV, as often high as low. MgO's was about 3 eV too low, and that of an oxide of Al and Ti 1.5 eV too high. So a change in the barrier for electrons between insulators was no better than predicting none.", "caveats": ["By our own rule, a cell is partly crystallised if its cations' strongest Bragg peak is over half a perfect crystal's. Glassy ones have 0.15 to 0.4 of it, and some lie between.", "The hybrid's gaps of these glasses can miss those of real films by about 2 eV either way. Silica's is 9.9 eV against a measured 8.9 (Afanas'ev and Stesmans, 2000), and MgO's barriers on GaN are 2.3 eV for holes and 0.1 for electrons, against a measured 1.2 and 2.8 (Supardan and colleagues, 2019)."], "quench_ps": 14.4, "partly_crystallised": false, "density_g_cm3": 5.319, "optical_permittivity_zz": 3.94, "gap_ev": {"r2scan": 2.758, "hse06": 3.855, "dielectric_dependent_pbe0": 4.619, "dielectric_dependent_pbe0_with_vibrations": 4.512}, "cations": {"Y": {"anions_around": 6.231, "median_bond_angstrom": 2.282}, "Zn": {"anions_around": 3.923, "median_bond_angstrom": 1.985}}, "largest_force_left_ev_angstrom": 0.045, "structure_from_learned_potential": {"lattice_angstrom": [[11.654, 0.0, 0.0], [0.0, 11.654, 0.0], [0.0, 0.0, 11.654]], "sites_fractional": [["O", 0.0059, 0.9095, 0.514], ["O", 0.2754, 0.7657, 0.6178], ["Zn", 0.5064, 0.0039, 0.0442], ["O", 0.0421, 0.7057, 0.7001], ["Y", 0.0989, 0.8913, 0.6837], ["Y", 0.0698, 0.2501, 0.7145], ["Y", 0.3411, 0.5095, 0.0014], ["Y", 0.8439, 0.4567, 0.7468], ["O", 0.7349, 0.3112, 0.4586], ["Zn", 0.5791, 0.514, 0.8525], ["O", 0.2222, 0.9088, 0.829], ["Y", 0.5807, 0.9853, 0.6194], ["Zn", 0.2636, 0.1112, 0.5954], ["O", 0.8479, 0.4786, 0.2558], ["Y", 0.8065, 0.9791, 0.9037], ["Zn", 0.4863, 0.2244, 0.5015], ["Y", 0.5827, 0.4571, 0.5971], ["O", 0.3199, 0.3372, 0.2804], ["O", 0.5808, 0.3385, 0.2385], ["Y", 0.7302, 0.8444, 0.1685], ["O", 0.4035, 0.1278, 0.8483], ["Y", 0.2268, 0.0154, 0.2443], ["O", 0.1992, 0.1259, 0.4176], ["Y", 0.4505, 0.4689, 0.3247], ["O", 0.6917, 0.6873, 0.0638], ["O", 0.5075, 0.1414, 0.3652], ["Y", 0.279, 0.2221, 0.9441], ["Zn", 0.1002, 0.001, 0.919], ["O", 0.4894, 0.6344, 0.5675], ["O", 0.6808, 0.5767, 0.7262], ["O", 0.8869, 0.4844, 0.5586], ["O", 0.9782, 0.9127, 0.8368], ["O", 0.6812, 0.4418, 0.9708], ["Y", 0.7758, 0.1982, 0.6403], ["O", 0.1753, 0.462, 0.1024], ["O", 0.503, 0.882, 0.4643], ["O", 0.9637, 0.2291, 0.5552], ["O", 0.8831, 0.9155, 0.0965], ["O", 0.417, 0.0091, 0.1935], ["Y", 0.9414, 0.0828, 0.1937], ["Zn", 0.7162, 0.729, 0.69], ["Zn", 0.3389, 0.8901, 0.5055], ["Zn", 0.1809, 0.3125, 0.1795], ["Zn", 0.7188, 0.1813, 0.0736], ["O", 0.524, 0.8538, 0.7476], ["O", 0.4788, 0.6288, 0.9277], ["O", 0.4284, 0.8855, 0.9608], ["O", 0.2456, 0.2748, 0.6319], ["Zn", 0.3759, 0.9713, 0.801], ["O", 0.941, 0.3947, 0.0136], ["Zn", 0.4366, 0.7499, 0.668], ["Y", 0.0538, 0.562, 0.5675], ["Zn", 0.326, 0.6152, 0.5209], ["O", 0.3155, 0.6024, 0.3594], ["O", 0.2549, 0.1692, 0.1254], ["O", 0.0379, 0.4462, 0.7404], ["O", 0.0975, 0.1681, 0.8972], ["O", 0.5675, 0.1628, 0.0376], ["Zn", 0.3145, 0.4046, 0.7181], ["Y", 0.8229, 0.5524, 0.0499], ["O", 0.3754, 0.9997, 0.6245], ["Zn", 0.0362, 0.0863, 0.4814], ["O", 0.2627, 0.8615, 0.363], ["Y", 0.1515, 0.5864, 0.2467], ["O", 0.2368, 0.3913, 0.8721], ["O", 0.148, 0.9291, 0.0657], ["O", 0.4642, 0.5231, 0.146], ["O", 0.2123, 0.6377, 0.9026], ["Zn", 0.093, 0.8311, 0.3941], ["O", 0.0981, 0.4367, 0.4191], ["O", 0.4766, 0.41, 0.76], ["O", 0.0369, 0.2547, 0.2397], ["Y", 0.0796, 0.4959, 0.9179], ["Y", 0.4394, 0.2091, 0.1897], ["O", 0.2664, 0.6981, 0.1445], ["O", 0.8921, 0.2655, 0.7802], ["Y", 0.9247, 0.3513, 0.4254], ["O", 0.6918, 0.348, 0.7095], ["O", 0.7989, 0.2287, 0.2082], ["O", 0.9089, 0.5938, 0.8908], ["O", 0.785, 0.7545, 0.3353], ["Zn", 0.918, 0.3432, 0.1675], ["Y", 0.2354, 0.3147, 0.4463], ["Y", 0.6093, 0.7236, 0.4289], ["Zn", 0.928, 0.7456, 0.8264], ["Y", 0.7028, 0.1556, 0.3558], ["Y", 0.8292, 0.918, 0.4444], ["Y", 0.5873, 0.7846, 0.9119], ["O", 0.9864, 0.6651, 0.154], ["O", 0.0516, 0.9387, 0.27], ["O", 0.6988, 0.0828, 0.7821], ["Zn", 0.9022, 0.6433, 0.3067], ["Y", 0.5588, 0.2297, 0.8183], ["O", 0.4173, 0.3328, 0.0224], ["O", 0.5266, 0.7625, 0.2537], ["Zn", 0.5669, 0.3955, 0.0783], ["O", 0.7258, 0.056, 0.5228], ["O", 0.8619, 0.1289, 0.012], ["O", 0.7112, 0.8195, 0.5612], ["Zn", 0.0216, 0.8306, 0.1357], ["O", 0.6562, 0.9288, 0.0155], ["Y", 0.266, 0.8036, 0.987], ["Zn", 0.5482, 0.6542, 0.1302], ["O", 0.765, 0.8026, 0.8284], ["O", 0.047, 0.6705, 0.3958], ["Zn", 0.3587, 0.7512, 0.2736], ["Zn", 0.7027, 0.4206, 0.3247], ["O", 0.8937, 0.0873, 0.3716], ["O", 0.1111, 0.0734, 0.649], ["Zn", 0.5171, 0.9677, 0.3213], ["Zn", 0.9449, 0.2446, 0.9345], ["Zn", 0.2066, 0.6599, 0.7412], ["O", 0.613, 0.5331, 0.4066], ["O", 0.2395, 0.5319, 0.6323], ["O", 0.5518, 0.1761, 0.6363], ["O", 0.4273, 0.3767, 0.4944], ["O", 0.6877, 0.9749, 0.293]]}, "structure_after_r2scan": {"lattice_angstrom": [[11.692, 0.024, 0.055], [0.024, 11.659, 0.041], [0.055, 0.041, 11.569]], "sites_fractional": [["O", 0.0062, 0.9096, 0.5144], ["O", 0.2767, 0.7675, 0.617], ["Zn", 0.5072, 0.0062, 0.041], ["O", 0.0431, 0.7059, 0.7], ["Y", 0.1002, 0.8908, 0.6831], ["Y", 0.0679, 0.25, 0.7149], ["Y", 0.3399, 0.5081, 0.0], ["Y", 0.8419, 0.4557, 0.7509], ["O", 0.7352, 0.3112, 0.4596], ["Zn", 0.5778, 0.5153, 0.8536], ["O", 0.2231, 0.9091, 0.8278], ["Y", 0.5814, 0.9864, 0.6183], ["Zn", 0.2619, 0.1114, 0.596], ["O", 0.8496, 0.4784, 0.257], ["Y", 0.8075, 0.9805, 0.9047], ["Zn", 0.4803, 0.2212, 0.504], ["Y", 0.5823, 0.4547, 0.5973], ["O", 0.3203, 0.3373, 0.2805], ["O", 0.5807, 0.337, 0.2386], ["Y", 0.7278, 0.8437, 0.1685], ["O", 0.4048, 0.1256, 0.851], ["Y", 0.2274, 0.0146, 0.244], ["O", 0.2003, 0.126, 0.4171], ["Y", 0.4512, 0.4681, 0.3257], ["O", 0.6913, 0.6872, 0.0633], ["O", 0.5082, 0.1405, 0.3661], ["Y", 0.2783, 0.2221, 0.943], ["Zn", 0.1016, 0.0003, 0.918], ["O", 0.4879, 0.6324, 0.5667], ["O", 0.6791, 0.5763, 0.7262], ["O", 0.8859, 0.4844, 0.5613], ["O", 0.9788, 0.9135, 0.8364], ["O", 0.6822, 0.4439, 0.9713], ["Y", 0.7754, 0.1987, 0.6412], ["O", 0.1747, 0.4623, 0.102], ["O", 0.5041, 0.8804, 0.4643], ["O", 0.964, 0.23, 0.5545], ["O", 0.882, 0.9156, 0.0983], ["O", 0.4176, 0.0106, 0.1925], ["Y", 0.9426, 0.0833, 0.1933], ["Zn", 0.7179, 0.7277, 0.6884], ["Zn", 0.341, 0.8924, 0.5043], ["Zn", 0.1812, 0.3122, 0.1802], ["Zn", 0.7195, 0.1867, 0.0757], ["O", 0.5217, 0.8544, 0.7459], ["O", 0.48, 0.6316, 0.9327], ["O", 0.4295, 0.8858, 0.961], ["O", 0.2444, 0.2751, 0.6331], ["Zn", 0.377, 0.9705, 0.8001], ["O", 0.9407, 0.3956, 0.0122], ["Zn", 0.4382, 0.7489, 0.6665], ["Y", 0.0525, 0.5613, 0.5694], ["Zn", 0.3248, 0.6169, 0.5209], ["O", 0.3148, 0.6, 0.359], ["O", 0.2552, 0.169, 0.1256], ["O", 0.0356, 0.445, 0.7411], ["O", 0.0978, 0.1678, 0.8975], ["O", 0.5702, 0.1647, 0.0369], ["Zn", 0.3145, 0.4052, 0.7174], ["Y", 0.822, 0.5527, 0.0519], ["O", 0.3774, 0.0035, 0.6221], ["Zn", 0.0354, 0.0867, 0.4805], ["O", 0.2637, 0.8612, 0.3627], ["Y", 0.1511, 0.5855, 0.2476], ["O", 0.2356, 0.3919, 0.8722], ["O", 0.1489, 0.9278, 0.0655], ["O", 0.4622, 0.52, 0.1453], ["O", 0.2134, 0.6381, 0.9024], ["Zn", 0.0943, 0.8308, 0.3942], ["O", 0.097, 0.4378, 0.4187], ["O", 0.4755, 0.4112, 0.7627], ["O", 0.0374, 0.2544, 0.2413], ["Y", 0.079, 0.4981, 0.9177], ["Y", 0.4394, 0.2089, 0.189], ["O", 0.2672, 0.6971, 0.1444], ["O", 0.8909, 0.2642, 0.7811], ["Y", 0.9236, 0.354, 0.4256], ["O", 0.6907, 0.348, 0.713], ["O", 0.8003, 0.231, 0.2097], ["O", 0.9076, 0.5946, 0.8911], ["O", 0.7854, 0.7538, 0.3346], ["Zn", 0.9208, 0.3442, 0.1679], ["Y", 0.2337, 0.3149, 0.4458], ["Y", 0.6102, 0.7218, 0.4272], ["Zn", 0.9273, 0.7468, 0.8252], ["Y", 0.7027, 0.1552, 0.3574], ["Y", 0.8305, 0.9163, 0.4432], ["Y", 0.5888, 0.7867, 0.9102], ["O", 0.9875, 0.6643, 0.1519], ["O", 0.0517, 0.939, 0.2698], ["O", 0.6987, 0.083, 0.7837], ["Zn", 0.9038, 0.644, 0.3059], ["Y", 0.5591, 0.2291, 0.8207], ["O", 0.4172, 0.3312, 0.0205], ["O", 0.5266, 0.759, 0.2523], ["Zn", 0.5664, 0.395, 0.0776], ["O", 0.7289, 0.0553, 0.5242], ["O", 0.8611, 0.129, 0.0134], ["O", 0.7097, 0.8197, 0.5595], ["Zn", 0.021, 0.8305, 0.1349], ["O", 0.6562, 0.9289, 0.0141], ["Y", 0.2682, 0.8032, 0.9863], ["Zn", 0.5422, 0.6535, 0.1221], ["O", 0.7652, 0.8042, 0.8261], ["O", 0.0469, 0.6708, 0.3957], ["Zn", 0.3596, 0.749, 0.2741], ["Zn", 0.7026, 0.4191, 0.3231], ["O", 0.8933, 0.0865, 0.3709], ["O", 0.1102, 0.0732, 0.6492], ["Zn", 0.5169, 0.9677, 0.3206], ["Zn", 0.9449, 0.2446, 0.9359], ["Zn", 0.2077, 0.6613, 0.7401], ["O", 0.6133, 0.5313, 0.4068], ["O", 0.2372, 0.5323, 0.6327], ["O", 0.5551, 0.1771, 0.637], ["O", 0.426, 0.3758, 0.4965], ["O", 0.6877, 0.9745, 0.2943]]}, "run_times": ["r²SCAN and HSE06 on the channel's crystal in our DFT code (4 atoms): 11 s on 16 vCPUs (Intel Xeon).", "melt, quench and vibrations of the glass with PET-MAD, 6 runs (117 atoms): 1,657 to 2,624 s each on 4 vCPUs (AMD EPYC).", "r²SCAN relaxation of the glass in our DFT code, 6 runs (117 atoms): 136 to 1,255 s each on 16 vCPUs (AMD EPYC, Intel Xeon).", "levels of the glass in our DFT code, once with HSE06 and twice with dielectric-dependent PBE0, 6 runs (117 atoms): 314 to 1,320 s each on 16 vCPUs (AMD EPYC, Intel Xeon).", "melt and quench of the insulator on the channel with PET-MAD, 10 runs (294 atoms): 1,247 to 6,400 s each on 16 vCPUs (AMD EPYC, Intel Xeon).", "r²SCAN relaxation of the stack in our DFT code, 10 runs (384 atoms): 388 to 863 s each on 16 vCPUs (Intel Xeon)."]}